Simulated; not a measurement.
{"material": "YSb on InGaAs₂(001)", "family": "semiconductors under one contact", "design": {"semiconductor": "InGaAs2", "face": "(001)", "contact": "YSb"}, "name": "YSb on InGaAs₂(001)", "semiconductor": "InGaAs2", "semiconductor_face": "(001)", "contact": "YSb", "contact_structure": "rock salt", "contact_space_group": "Fm-3m", "spin": "none, so any magnetic order is left out", "terminating_element": null, "segregated_element": null, "method": "Periodic cells of alternating semiconductor and contact, each with two interfaces and its own orientation of the contact, which takes the strain. The learned potential PET-MAD chose each cell's endings and arrangement. Our DFT code then relaxed all but the semiconductor's middle in r²SCAN (PAW, 480 eV). A barrier joins r²SCAN's Fermi level to the bulk's HSE06 band edges through the electrostatic potential in that middle, with spin–orbit coupling in the valence edge. It and the interface energy are means of the cell's two interfaces. The interface energy is against the bulk semiconductor and the strained contact, whose strain energy is the learned potential's, at the chemical potentials given, which are in the middle of any range that is left free, and against the pure element for any added atoms. That with no reservoir has each cell at the potentials that favour it least, of those that the two crystals allow with the difference between the two mixed elements held as given. A relaxation has settled once its forces are under 0.12 eV/Å and the next step promises under 0.03 eV, or once they are under 0.35 eV/Å and two steps have gained under 0.03 eV.", "check_against_measurements": {"summary": "The calculated electron barriers were compared with 84 published values, for cleanly laid metals and a few silicides on 16 semiconductors, and their difference between two semiconductors under one contact was 0.42 eV off (root mean square), or 0.38 eV without two partly finished cases. Diamond, SiC, GaN and ZnO were then set aside, as their barriers had been 0.6 to 1.2 eV off in separate checks of changing the contact, and on the other eleven it was 0.30 eV off, against 0.58 eV for predicting none, with barriers that were 0.16 eV too low on average, and nearly 0.4 eV on ZnS, ZnTe and CdTe. The difference between two contacts on one III–V crystal was worse than predicting none, and so was that between two nitrides or other such compounds on Si or Ge. On Ge, counting a later comparison, six of the seven contacts that were calculated under 0.35 eV measure 0.49 to 0.60. The ordered alloys, InAs, GaSb, AlSb, AlP, BP, BAs, BeTe, CdSe, the polar faces of CdS, compound contacts on any of these but Si and Ge, hole barriers, interface energies and the effect of changing the face are unchecked.", "properties": {"electron barrier": {"bar": "missed, with an error in a change of 0.42 eV, against a bar of 0.40 and 1.50 for predicting no change, once two partly finished cases are counted", "least_change_taken_as_resolved": "0.45 eV"}}, "failed": {"a barrier's change between two contacts on one III–V crystal": "an error in a change of 0.22 eV, against a bar of 0.40 and 0.17 for predicting no change", "a barrier's change between two nitrides or other such compounds on Si or Ge": "an error in a change of 0.36 eV, against a bar of 0.40 and 0.26 for predicting no change"}}, "notes": ["arsenic's chemical potential is against its layers as r²SCAN relaxed them, which lie much further apart than in grey arsenic", "every interface is clean and at 0 K; the search lets the outer 3 to 4 Å of each crystal mix, which for a reactive metal can take up most or all of the contact, as that may be only 11 Å thick", "the search is short and can miss the lowest arrangement, and the barriers have no image lowering or band bending", "the k-mesh is shifted to leave out the zone's centre, so states at a band's very edge aren't sampled; a negative barrier means that the Fermi level lies in the band, and its size is rough", "VASP supplied the band edges' small steps from the k-mesh to the true extrema, and the spin–orbit shift", "the two mixed elements' chemical potentials differ as the energies of formation of InAs and GaAs do, or as nearly as the contact allows", "InGaAs₂ is an ordered crystal, which stands for the alloy with equal parts"], "caution": "Some of these results are doubtful; see the notes after them.", "electron_barrier_eV": -0.42, "hole_barrier_eV": 0.94, "hse06_band_gap_eV": 0.52, "interface_energy_J_per_m2": -0.19, "interface_energy_with_no_reservoir_J_per_m2": 0.94, "values_are": "means over the cells", "cells_without_a_result": 0, "barrier_standard_error_eV": 0.13, "barrier_standard_error_is": "from the difference between a cell's two interfaces", "chemical_potentials_against_the_elements_eV": {"In": -0.36, "Ga": -0.49, "As": -0.36, "Y": -1.42, "Sb": -1.42}, "cells": [{"contact_face": "(100)", "contact_strains_percent": [-5.4, -5.4], "area_angstrom2": 69.0, "formula": "As35Ga16In16Sb13Y20", "electron_barrier_eV": -0.55, "hole_barrier_eV": 1.07, "interface_energy_J_per_m2": -0.59, "rough_electron_barriers_at_the_semiconductors_upper_and_lower_faces_from_the_field_in_its_middle_eV": [-0.75, -0.34], "k_mesh": [4, 4, 1], "largest_force_eV_per_angstrom": 0.1, "relaxation_settled": true, "thickest_mixed_layer_angstrom": 0.2, "contact_atoms": 33, "contact_atoms_over_3.6_angstrom_from_the_semiconductors": 17, "structure_from_the_learned_potential": {"lattice_angstrom": [[8.308, 0.0, 0.0], [0.0, 8.308, 0.0], [-1.834, 2.156, 37.761]], "species": ["As", "Y", "As", "Y", "Y", "Y", "As", "Sb", "In", "In", "In", "In", "As", "As", "As", "As", "Ga", "Ga", "Ga", "Ga", "As", "As", "As", "As", "In", "In", "In", "In", "As", "As", "As", "As", "Ga", "Ga", "Ga", "Ga", "As", "As", "As", "As", "In", "In", "In", "In", "As", "As", "As", "As", "Ga", "Ga", "Ga", "Ga", "As", "As", "As", "As", "In", "In", "In", "In", "As", "As", "As", "As", "Ga", "Ga", "Ga", "Ga", "Y", "Y", "Y", "Y", "As", "As", "As", "As", "Y", "Y", "Y", "Y", "Sb", "Sb", "Sb", "Sb", "Y", "Y", "Y", "Y", "Sb", "Sb", "Sb", "Sb", "Y", "Y", "Y", "Y", "Sb", "Sb", "Sb", "Sb"], "cartesian_positions_angstrom": [[5.486, 1.972, -12.798], [3.345, 8.234, -12.904], [1.318, 1.958, -12.789], [3.338, 3.941, -12.888], [7.586, 8.216, -12.857], [7.624, 3.959, -12.868], [1.333, 6.064, -12.747], [5.463, 6.045, -12.704], [6.209, 1.421, -10.174], [2.068, 6.807, -10.174], [2.064, 1.397, -10.153], [6.242, 6.864, -10.044], [8.299, 2.091, -8.717], [4.146, 2.09, -8.709], [4.135, 6.234, -8.661], [0.031, 6.227, -8.654], [-0.023, 0.017, -7.269], [8.361, 4.147, -7.291], [4.116, 0.015, -7.266], [4.197, 4.157, -7.293], [6.205, 8.311, -5.929], [6.272, 4.15, -5.944], [2.049, 0.008, -5.918], [2.119, 4.148, -5.937], [6.231, 6.231, -4.323], [6.231, 2.077, -4.323], [2.077, 6.231, -4.323], [2.077, 2.077, -4.323], [0.0, 6.231, -2.726], [8.308, 2.077, -2.726], [4.154, 6.231, -2.726], [4.154, 2.077, -2.726], [0.0, 0.0, -1.363], [8.308, 4.154, -1.363], [4.154, 0.0, -1.363], [4.154, 4.154, -1.363], [6.231, 8.308, 0.0], [6.231, 4.154, 0.0], [2.077, 0.0, 0.0], [2.077, 4.154, 0.0], [6.231, 6.231, 1.597], [6.231, 2.077, 1.597], [2.077, 6.231, 1.597], [2.077, 2.077, 1.597], [0.0, 6.231, 3.195], [8.308, 2.077, 3.195], [4.154, 6.231, 3.195], [4.154, 2.077, 3.195], [0.0, 0.0, 4.557], [8.308, 4.154, 4.557], [4.154, 0.0, 4.557], [4.154, 4.154, 4.557], [6.249, 8.298, 5.93], [6.249, 4.143, 5.93], [2.055, -0.0, 5.962], [2.055, 4.154, 5.962], [6.253, 6.219, 7.5], [6.253, 2.066, 7.501], [1.986, 2.078, 7.54], [1.986, 6.232, 7.541], [4.128, 6.218, 9.089], [4.127, 2.065, 9.09], [8.282, 2.069, 9.334], [8.281, 6.223, 9.333], [4.737, 8.294, 10.291], [4.735, 4.14, 10.294], [7.303, 8.3, 10.364], [7.302, 4.146, 10.362], [1.568, 6.185, 12.548], [1.567, 2.031, 12.541], [5.761, 2.029, 12.696], [5.761, 6.183, 12.698], [3.649, 4.11, 12.598], [3.648, 8.264, 12.592], [7.872, 8.262, 12.795], [7.872, 4.108, 12.792], [7.853, 8.266, 15.672], [7.852, 4.112, 15.662], [3.704, 8.266, 15.591], [3.706, 4.112, 15.61], [5.772, 2.035, 15.698], [5.772, 6.19, 15.701], [1.628, 2.036, 15.602], [1.628, 6.189, 15.61], [5.777, 6.182, 18.798], [5.777, 2.031, 18.793], [1.624, 6.184, 18.747], [1.625, 2.03, 18.732], [3.7, 8.262, 18.744], [3.698, 4.108, 18.782], [7.855, 8.262, 18.821], [7.856, 4.108, 18.795], [3.714, 4.095, 21.945], [3.708, 8.267, 21.854], [7.864, 4.099, 21.908], [7.87, 8.262, 21.975], [1.633, 6.179, 21.874], [1.627, 2.029, 21.846], [5.783, 6.185, 21.898], [5.786, 2.023, 21.89]]}, "structure_relaxed_in_r2scan": {"lattice_angstrom": [[8.308, 0.0, 0.0], [0.0, 8.308, 0.0], [-1.751, 2.182, 37.869]], "species": ["As", "Y", "As", "Y", "Y", "Y", "As", "Sb", "In", "In", "In", "In", "As", "As", "As", "As", "Ga", "Ga", "Ga", "Ga", "As", "As", "As", "As", "In", "In", "In", "In", "As", "As", "As", "As", "Ga", "Ga", "Ga", "Ga", "As", "As", "As", "As", "In", "In", "In", "In", "As", "As", "As", "As", "Ga", "Ga", "Ga", "Ga", "As", "As", "As", "As", "In", "In", "In", "In", "As", "As", "As", "As", "Ga", "Ga", "Ga", "Ga", "Y", "Y", "Y", "Y", "As", "As", "As", "As", "Y", "Y", "Y", "Y", "Sb", "Sb", "Sb", "Sb", "Y", "Y", "Y", "Y", "Sb", "Sb", "Sb", "Sb", "Y", "Y", "Y", "Y", "Sb", "Sb", "Sb", "Sb"], "cartesian_positions_angstrom": [[5.367, 1.927, -12.837], [3.244, 8.223, -12.948], [1.196, 1.922, -12.854], [3.255, 3.899, -12.9], [7.488, 8.202, -12.911], [7.522, 3.92, -12.885], [1.234, 6.03, -12.756], [5.365, 6.026, -12.683], [6.268, 1.469, -10.228], [2.027, 6.821, -10.216], [2.141, 1.443, -10.232], [6.208, 6.885, -10.064], [8.367, 2.09, -8.714], [4.204, 2.089, -8.686], [4.103, 6.228, -8.647], [0.009, 6.22, -8.645], [-0.014, 0.02, -7.285], [8.379, 4.133, -7.302], [4.12, 0.012, -7.273], [4.216, 4.149, -7.3], [6.213, 8.31, -5.918], [6.288, 4.152, -5.933], [2.052, 0.007, -5.904], [2.132, 4.151, -5.925], [6.231, 6.231, -4.323], [6.231, 2.077, -4.323], [2.077, 6.231, -4.323], [2.077, 2.077, -4.323], [0.0, 6.231, -2.726], [8.308, 2.077, -2.726], [4.154, 6.231, -2.726], [4.154, 2.077, -2.726], [0.0, 0.0, -1.363], [8.308, 4.154, -1.363], [4.154, 0.0, -1.363], [4.154, 4.154, -1.363], [6.231, 8.308, 0.0], [6.231, 4.154, 0.0], [2.077, 0.0, 0.0], [2.077, 4.154, 0.0], [6.231, 6.231, 1.597], [6.231, 2.077, 1.597], [2.077, 6.231, 1.597], [2.077, 2.077, 1.597], [0.0, 6.231, 3.195], [8.308, 2.077, 3.195], [4.154, 6.231, 3.195], [4.154, 2.077, 3.195], [0.0, 0.0, 4.557], [8.308, 4.154, 4.557], [4.154, 0.0, 4.557], [4.154, 4.154, 4.557], [6.24, 8.301, 5.913], [6.241, 4.146, 5.913], [2.06, 0.006, 5.936], [2.06, 4.161, 5.936], [6.237, 6.222, 7.495], [6.239, 2.068, 7.496], [1.958, 2.085, 7.534], [1.956, 6.239, 7.534], [4.111, 6.223, 9.069], [4.112, 2.069, 9.071], [8.242, 2.076, 9.286], [8.239, 6.23, 9.285], [4.733, 8.296, 10.289], [4.731, 4.144, 10.291], [7.276, 8.305, 10.377], [7.274, 4.152, 10.377], [1.573, 6.17, 12.622], [1.572, 2.015, 12.612], [5.766, 2.009, 12.74], [5.766, 6.163, 12.748], [3.657, 4.093, 12.58], [3.656, 8.246, 12.576], [7.876, 8.244, 12.777], [7.876, 4.09, 12.774], [7.873, 8.255, 15.729], [7.872, 4.101, 15.718], [3.72, 8.255, 15.667], [3.719, 4.101, 15.68], [5.792, 2.023, 15.727], [5.791, 6.177, 15.736], [1.649, 2.024, 15.639], [1.648, 6.178, 15.651], [5.788, 6.178, 18.864], [5.788, 2.028, 18.844], [1.632, 6.178, 18.814], [1.63, 2.027, 18.792], [3.709, 8.256, 18.803], [3.709, 4.104, 18.827], [7.864, 8.256, 18.86], [7.865, 4.105, 18.841], [3.719, 4.098, 22.022], [3.724, 8.264, 21.94], [7.872, 4.101, 21.993], [7.883, 8.261, 22.043], [1.642, 6.183, 21.959], [1.639, 2.025, 21.905], [5.793, 6.186, 21.978], [5.795, 2.022, 21.942]]}}, {"contact_face": "(110)", "contact_strains_percent": [0.4, -5.4], "area_angstrom2": 103.5, "formula": "As51Ga24In23Sb18Y26", "electron_barrier_eV": -0.3, "hole_barrier_eV": 0.82, "interface_energy_J_per_m2": 0.2, "rough_electron_barriers_at_the_semiconductors_upper_and_lower_faces_from_the_field_in_its_middle_eV": [-0.46, -0.14], "k_mesh": [4, 2, 1], "largest_force_eV_per_angstrom": 0.078, "relaxation_settled": true, "thickest_mixed_layer_angstrom": 2.7, "contact_atoms": 44, "contact_atoms_over_3.6_angstrom_from_the_semiconductors": 22, "structure_from_the_learned_potential": {"lattice_angstrom": [[8.308, 0.0, 0.0], [0.0, 12.462, 0.0], [-1.556, -3.613, 36.478]], "species": ["Sb", "Sb", "Sb", "Y", "Y", "Y", "Sb", "Y", "As", "Y", "As", "As", "Y", "Y", "In", "In", "In", "Y", "In", "As", "As", "As", "As", "As", "In", "As", "Ga", "Ga", "Ga", "Ga", "Ga", "Ga", "As", "As", "As", "As", "As", "As", "In", "In", "In", "In", "In", "In", "As", "As", "As", "As", "As", "As", "Ga", "Ga", "Ga", "Ga", "Ga", "Ga", "As", "As", "As", "As", "As", "As", "In", "In", "In", "In", "In", "In", "As", "As", "As", "As", "As", "As", "Ga", "Ga", "Ga", "Ga", "Ga", "Ga", "As", "As", "As", "As", "As", "As", "In", "In", "In", "In", "In", "In", "As", "As", "As", "As", "As", "As", "Ga", "Ga", "Ga", "Ga", "Ga", "Y", "Ga", "As", "As", "As", "Y", "Sb", "Sb", "As", "Y", "Y", "Y", "Y", "As", "As", "Y", "Y", "Y", "Y", "Sb", "Sb", "Sb", "Sb", "Y", "Y", "Y", "Y", "Sb", "Sb", "Sb", "Sb", "Y", "Y", "Y", "Y", "Sb", "Sb", "Sb", "Sb"], "cartesian_positions_angstrom": [[1.472, 1.635, -13.624], [5.511, 1.604, -13.824], [5.542, 7.855, -13.91], [5.641, 10.973, -14.052], [1.388, 11.066, -13.87], [5.534, 4.695, -13.708], [1.662, 7.93, -13.942], [1.388, 4.713, -13.608], [3.485, 4.618, -11.611], [-0.813, 1.482, -11.58], [-0.775, 4.539, -11.718], [-0.742, 11.091, -11.978], [3.678, 7.582, -11.466], [-0.486, 8.282, -12.011], [3.707, 12.42, -11.879], [1.248, 6.108, -10.448], [6.398, 10.212, -9.653], [5.634, 4.102, -9.607], [6.251, 7.188, -9.619], [4.868, 1.21, -9.746], [-0.106, 6.13, -8.238], [8.478, 2.036, -8.835], [3.86, 6.496, -8.669], [3.891, 10.241, -8.92], [2.716, 2.78, -9.431], [0.478, 10.255, -8.659], [0.209, -0.098, -7.336], [8.11, 3.929, -7.194], [8.395, 8.429, -7.096], [4.365, 12.283, -7.566], [3.736, 4.299, -7.37], [4.18, 8.465, -7.242], [6.355, -0.006, -6.025], [5.943, 4.098, -6.004], [6.246, 8.321, -5.882], [2.293, 12.496, -6.004], [1.862, 4.159, -5.847], [2.168, 8.307, -5.829], [6.231, 10.385, -4.323], [6.231, 2.077, -4.323], [6.231, 6.231, -4.323], [2.077, 10.385, -4.323], [2.077, 2.077, -4.323], [2.077, 6.231, -4.323], [0.0, 10.385, -2.726], [8.308, 2.077, -2.726], [8.308, 6.231, -2.726], [4.154, 10.385, -2.726], [4.154, 2.077, -2.726], [4.154, 6.231, -2.726], [0.0, 0.0, -1.363], [8.308, 4.154, -1.363], [8.308, 8.308, -1.363], [4.154, 12.462, -1.363], [4.154, 4.154, -1.363], [4.154, 8.308, -1.363], [6.231, 0.0, 0.0], [6.231, 4.154, 0.0], [6.231, 8.308, 0.0], [2.077, 12.462, 0.0], [2.077, 4.154, 0.0], [2.077, 8.308, 0.0], [6.231, 10.385, 1.597], [6.231, 2.077, 1.597], [6.231, 6.231, 1.597], [2.077, 10.385, 1.597], [2.077, 2.077, 1.597], [2.077, 6.231, 1.597], [0.0, 10.385, 3.195], [8.308, 2.077, 3.195], [8.308, 6.231, 3.195], [4.154, 10.385, 3.195], [4.154, 2.077, 3.195], [4.154, 6.231, 3.195], [0.0, 0.0, 4.557], [8.308, 4.154, 4.557], [8.308, 8.308, 4.557], [4.154, 12.462, 4.557], [4.154, 4.154, 4.557], [4.154, 8.308, 4.557], [6.241, -0.019, 5.953], [6.223, 4.115, 5.879], [6.22, 8.266, 5.928], [2.082, 12.452, 5.995], [2.08, 4.173, 5.866], [2.079, 8.332, 6.013], [6.124, 6.155, 7.468], [2.163, 2.152, 7.481], [6.21, 10.334, 7.496], [2.091, 6.177, 7.516], [6.169, 2.082, 7.512], [2.044, 10.406, 7.671], [8.228, 6.103, 9.037], [0.04, 2.263, 9.063], [4.167, 2.362, 9.168], [4.131, 5.992, 9.214], [4.238, 10.437, 9.245], [8.158, 10.424, 9.272], [4.104, 8.176, 10.294], [8.281, 8.144, 10.352], [4.003, 0.292, 10.388], [0.004, 0.292, 10.467], [0.561, 4.2, 10.549], [5.634, 4.06, 11.218], [2.576, 5.237, 11.448], [6.123, 0.953, 11.713], [6.154, 7.595, 11.717], [2.055, 7.723, 11.733], [6.126, 10.502, 11.951], [2.015, 12.032, 11.976], [8.092, 4.22, 13.234], [3.931, 4.257, 13.451], [4.058, 0.989, 13.752], [8.175, 0.939, 13.766], [8.204, 7.616, 13.725], [4.081, 7.606, 13.727], [4.148, 10.468, 13.926], [8.103, 10.466, 13.938], [1.954, 4.245, 15.594], [6.051, 4.275, 15.597], [1.976, 10.495, 15.814], [6.108, 10.501, 15.984], [1.982, 7.357, 15.89], [1.961, 1.165, 15.965], [6.096, 1.188, 15.976], [6.124, 7.338, 15.924], [4.02, 1.124, 18.237], [4.034, 7.379, 18.135], [8.182, 1.134, 18.206], [8.215, 7.367, 18.095], [8.21, 10.488, 18.18], [8.16, 4.25, 17.941], [3.999, 10.487, 18.211], [4.063, 4.253, 17.956], [1.907, 10.51, 20.449], [1.991, 4.254, 20.172], [6.13, 10.495, 20.459], [6.151, 4.231, 20.311], [6.159, 7.367, 20.305], [6.108, 1.145, 20.494], [1.916, 7.375, 20.345], [1.909, 1.157, 20.478]]}, "structure_relaxed_in_r2scan": {"lattice_angstrom": [[8.308, 0.0, 0.0], [0.0, 12.462, 0.0], [-1.567, -3.543, 36.488]], "species": ["Sb", "Sb", "Sb", "Y", "Y", "Y", "Sb", "Y", "As", "Y", "As", "As", "Y", "Y", "In", "In", "In", "Y", "In", "As", "As", "As", "As", "As", "In", "As", "Ga", "Ga", "Ga", "Ga", "Ga", "Ga", "As", "As", "As", "As", "As", "As", "In", "In", "In", "In", "In", "In", "As", "As", "As", "As", "As", "As", "Ga", "Ga", "Ga", "Ga", "Ga", "Ga", "As", "As", "As", "As", "As", "As", "In", "In", "In", "In", "In", "In", "As", "As", "As", "As", "As", "As", "Ga", "Ga", "Ga", "Ga", "Ga", "Ga", "As", "As", "As", "As", "As", "As", "In", "In", "In", "In", "In", "In", "As", "As", "As", "As", "As", "As", "Ga", "Ga", "Ga", "Ga", "Ga", "Y", "Ga", "As", "As", "As", "Y", "Sb", "Sb", "As", "Y", "Y", "Y", "Y", "As", "As", "Y", "Y", "Y", "Y", "Sb", "Sb", "Sb", "Sb", "Y", "Y", "Y", "Y", "Sb", "Sb", "Sb", "Sb", "Y", "Y", "Y", "Y", "Sb", "Sb", "Sb", "Sb"], "cartesian_positions_angstrom": [[1.488, 1.568, -13.643], [5.512, 1.56, -13.814], [5.56, 7.824, -13.934], [5.65, 10.933, -14.049], [1.399, 10.999, -13.892], [5.562, 4.671, -13.715], [1.646, 7.868, -13.957], [1.398, 4.673, -13.665], [3.492, 4.6, -11.61], [-0.79, 1.424, -11.604], [-0.718, 4.534, -11.721], [-0.719, 11.017, -11.983], [3.668, 7.57, -11.517], [-0.505, 8.163, -12.021], [3.68, 12.388, -11.912], [1.302, 6.109, -10.424], [6.423, 10.245, -9.663], [5.665, 4.071, -9.672], [6.206, 7.2, -9.63], [4.83, 1.196, -9.775], [-0.12, 6.161, -8.245], [8.46, 2.049, -8.819], [3.844, 6.483, -8.645], [3.907, 10.239, -8.904], [2.691, 2.79, -9.456], [0.51, 10.277, -8.65], [0.196, -0.088, -7.321], [8.104, 3.947, -7.185], [8.418, 8.434, -7.108], [4.346, 12.297, -7.604], [3.737, 4.292, -7.389], [4.196, 8.462, -7.241], [6.331, -0.001, -6.021], [5.936, 4.108, -5.98], [6.264, 8.323, -5.875], [2.292, 12.498, -5.99], [1.863, 4.16, -5.846], [2.181, 8.308, -5.819], [6.231, 10.385, -4.323], [6.231, 2.077, -4.323], [6.231, 6.231, -4.323], [2.077, 10.385, -4.323], [2.077, 2.077, -4.323], [2.077, 6.231, -4.323], [0.0, 10.385, -2.726], [8.308, 2.077, -2.726], [8.308, 6.231, -2.726], [4.154, 10.385, -2.726], [4.154, 2.077, -2.726], [4.154, 6.231, -2.726], [0.0, 0.0, -1.363], [8.308, 4.154, -1.363], [8.308, 8.308, -1.363], [4.154, 12.462, -1.363], [4.154, 4.154, -1.363], [4.154, 8.308, -1.363], [6.231, 0.0, 0.0], [6.231, 4.154, 0.0], [6.231, 8.308, 0.0], [2.077, 12.462, 0.0], [2.077, 4.154, 0.0], [2.077, 8.308, 0.0], [6.231, 10.385, 1.597], [6.231, 2.077, 1.597], [6.231, 6.231, 1.597], [2.077, 10.385, 1.597], [2.077, 2.077, 1.597], [2.077, 6.231, 1.597], [0.0, 10.385, 3.195], [8.308, 2.077, 3.195], [8.308, 6.231, 3.195], [4.154, 10.385, 3.195], [4.154, 2.077, 3.195], [4.154, 6.231, 3.195], [0.0, 0.0, 4.557], [8.308, 4.154, 4.557], [8.308, 8.308, 4.557], [4.154, 12.462, 4.557], [4.154, 4.154, 4.557], [4.154, 8.308, 4.557], [6.239, -0.02, 5.953], [6.229, 4.125, 5.866], [6.23, 8.299, 5.902], [2.08, 12.436, 5.98], [2.078, 4.172, 5.86], [2.079, 8.341, 5.996], [6.126, 6.193, 7.429], [2.172, 2.136, 7.463], [6.204, 10.333, 7.531], [2.126, 6.186, 7.51], [6.162, 2.095, 7.506], [2.041, 10.4, 7.688], [8.243, 6.092, 8.986], [0.044, 2.233, 9.019], [4.155, 2.378, 9.145], [4.179, 5.99, 9.136], [4.213, 10.427, 9.267], [8.172, 10.409, 9.294], [4.102, 8.129, 10.28], [8.253, 8.106, 10.356], [4.02, 0.328, 10.429], [-0.007, 0.313, 10.52], [0.676, 4.173, 10.413], [5.604, 4.126, 11.176], [2.226, 5.178, 11.986], [6.127, 0.985, 11.712], [6.142, 7.539, 11.7], [2.036, 7.709, 11.755], [6.118, 10.487, 11.957], [2.024, 11.916, 11.949], [8.081, 4.24, 13.231], [3.983, 4.236, 13.47], [4.053, 0.968, 13.75], [8.184, 0.91, 13.762], [8.2, 7.59, 13.744], [4.085, 7.614, 13.756], [4.13, 10.475, 13.91], [8.129, 10.462, 13.897], [1.955, 4.242, 15.654], [6.067, 4.304, 15.754], [1.968, 10.497, 15.878], [6.115, 10.519, 15.972], [1.983, 7.363, 15.893], [1.962, 1.162, 15.944], [6.107, 1.195, 15.95], [6.127, 7.366, 15.931], [4.021, 1.138, 18.216], [4.034, 7.393, 18.144], [8.183, 1.148, 18.203], [8.212, 7.385, 18.108], [8.197, 10.499, 18.183], [8.188, 4.259, 17.972], [4.02, 10.5, 18.201], [4.047, 4.264, 17.99], [1.917, 10.527, 20.444], [1.99, 4.264, 20.221], [6.122, 10.496, 20.454], [6.155, 4.238, 20.311], [6.157, 7.365, 20.312], [6.103, 1.144, 20.482], [1.932, 7.389, 20.35], [1.926, 1.163, 20.467]]}}], "notes_on_the_results": {"notes": ["in cell 1 the two interfaces together are rich in the semiconductor's anions, as the search could choose among a face's endings and add atoms; a real contact with fewer to draw on could have another barrier", "at electron barriers under 0.17 eV the Fermi level is inside r²SCAN's own conduction band, whose electrons may hold the barrier up", "in 1 of its 2 cells the two crystals have mixed, so the interface isn't abrupt: the barrier there is that of the mixed layer found, and not of the contact's own crystal and face, and the interface energy includes the heat of that reaction, as far as this thin cell and short search let it go", "the search could add or remove atoms at the chemical potentials given, as if from a reservoir, and the interface energy includes what that gained; had the two crystals been their only source, with pure elements left over or the alloy's proportions shifted, the same cells would give 0.94 J/m², or less if those elements reacted in turn", "along (001) this ordered alloy is a stack of pure planes, and the search tried only three of each face's four endings, so which parent compound's layer meets the contact, and a surplus of up to a plane, may come from that limit or from only a slight preference", "the calculated gap is 0.2 to 0.4 eV narrower than the measured one"]}, "run_times": ["structure search with the learned potential PET-MAD, 6 runs (100 to 143 atoms): 417 to 759 s each on 16 vCPUs (AMD EPYC).", "r²SCAN relaxation in our DFT code, 2 runs (100 to 142 atoms): 187 to 281 s each on 16 vCPUs (AMD EPYC).", "r²SCAN single point in our DFT code (100 atoms): 593 s on 16 vCPUs (AMD EPYC).", "r²SCAN single point in our DFT code (142 atoms): 100 s on 60 vCPUs (Intel Xeon)."]}